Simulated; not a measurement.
{"formula": "CsCeHg2Br8", "space_group": "P-1", "property": "orbital make-up of the electronic states", "method": {"name": "r²SCAN+rVV10, with Löwdin's projections of the states", "program": "our DFT code", "known_error": "In our tests on 61 crystals, our DFT code and VASP agreed within 0.05 eV on a centre and 1 point on a share nine times in ten, but another choice of orbitals often changes a share by 10 to 60% of itself, and typically moves a centre by 0.1 eV, or by 0.3 for an early metal's d and 0.7 for a metal's p."}, "notes": ["Our DFT code projects the states on free atoms' orbitals, made orthogonal by Löwdin's method, and our own script averages over energy, so counts and shares are approximate.", "A shell's centre is the mean energy of the middle 80% of its filled states, over all its element's atoms, and its marks are the means around their 10% and 90% points. Its count includes its share of the bonds, so a formally empty shell has one too.", "Energies are from the valence-band top, and states are counted down to −12 eV, or −17 for Cs 5p, Ce 5d, Hg 5d and Br 4p. A shell may have gaps between its marks, so its centre is a mean and needn't be a level. Weight in a distant band can pull a mark far out, and the centre too.", "The shares of the highest filled and the lowest empty state are means over any states that are degenerate with them. Those within 0.3 eV can differ, since a flatter band nearby can outweigh that state.", "The empty d shell of Cs isn't projected on, so the other atoms' shares take in part of that weight.", "The d shell of Ce is wide enough to take in part of the neighbours' states, so its weight in the filled states can be too high.", "The remaining notes are on the crystal's structure and ground state.", "r²SCAN leaves the 4f electron of trivalent Ce at the Fermi level, which can make an insulator a metal. A partly filled 4f shell has several states in r²SCAN, and a calculation can end in one that is up to 0.1 eV per atom above the lowest.", "Beside the open 4f shell of trivalent Ce, Eu or Yb, the gap in r²SCAN+rVV10 usually opens at the 4f levels, and was 4 to 8 times too narrow in our tests on five oxides.", "r²SCAN+rVV10 can choose the wrong magnetic order, or give one to a crystal that really has none."], "caution": "Some of these results are doubtful; see the notes after them.", "values": {"filled_shells": {"Cs 5p": {"electrons_per_atom": 6.0, "centre_eV": -8.38, "lower_mark_eV": -8.4, "upper_mark_eV": -8.3}, "Ce 5d": {"electrons_per_atom": 1.6, "centre_eV": null, "lower_mark_eV": null, "upper_mark_eV": -2.7}, "Ce 4f": {"electrons_per_atom": 1.2, "centre_eV": -0.29, "lower_mark_eV": -2.6, "upper_mark_eV": 0.0}, "Hg 5d": {"electrons_per_atom": 9.9, "centre_eV": -7.38, "lower_mark_eV": -7.9, "upper_mark_eV": -6.4}, "Br 4p": {"electrons_per_atom": 5.5, "centre_eV": -3.08, "lower_mark_eV": -4.8, "upper_mark_eV": -2.1}}, "shares_within_0.3_eV_of_the_valence_band_top_percent": {"Ce 4f": 99}, "shares_within_0.3_eV_of_the_conduction_band_bottom_percent": {"Br 4p": 30, "Ce 4f": 17, "Ce 5d": 2, "Hg 5d": 2, "the rest": 49}, "shares_of_the_highest_filled_state_percent": {"Ce 4f": 100}, "shares_of_the_lowest_empty_state_percent": {"Br 4p": 33, "Ce 5d": 3, "Hg 5d": 2, "the rest": 62}, "other_spins_edge_below_the_valence_band_top_eV": 1.59, "other_spins_edge_above_the_conduction_band_bottom_eV": 0.01, "top_and_bottom_have_opposite_spins": false}, "structure": {"cell": {"a": 6.736, "b": 7.112, "c": 9.586, "alpha": 76.41, "beta": 77.55, "gamma": 81.03}, "sites": [["Cs", "1a", 0, 0, 0], ["Ce", "1g", 0, 0.5, 0.5], ["Hg", "2i", 0.4846, 0.5429, 0.2082], ["Br", "2i", 0.0824, 0.5261, 0.7824], ["Br", "2i", 0.1904, 0.842, 0.3397], ["Br", "2i", 0.4009, 0.2729, 0.4377], ["Br", "2i", 0.5389, 0.7659, 0.9575]], "relaxed_in": "r²SCAN+rVV10", "starting_structure": "a calculated one from the Alexandria database"}, "ground_state": {"method": "r²SCAN+rVV10", "program": "our DFT code", "energy_above_hull_meV_per_atom": 64, "magnetic_order": "ferromagnetic", "kind_of_order_is_decided_in_this_method": false}, "notes_on_the_results": {"notes": ["Part of Ce 5d lies far down, among the s bands, which pull its lower mark down to −15.1 eV, and can pull its centre too, which comes out at −4.81 eV, so neither is given as a value.", "The highest energy at which Cs 5p holds most of the states is −8.32 eV, and the next band begins 0.30 eV above that.", "The rest of the states lies in shells that aren't named, such as most elements' outer s, or in no orbital, as between the atoms. At the conduction-band bottom it is so large that the named shells are a poor description. Most metals' empty p shells aren't projected on, so their neighbours' counts and shares take in part of that weight.", "These states are calculated without spin–orbit coupling, which would split Br 4p, Ce 4f, Cs 5p and Hg 5d.", "The remaining notes are on the crystal's structure and ground state.", "The crystal's relaxation moved far from the starting structure.", "The crystal's strongest bonds, judged by their lengths, formed layers before its relaxation, and now form a three-dimensional network.", "The magnetic order is undecided, since the lowest states are too close to rank with confidence."]}, "run_times": {"this_property": ["Our DFT code, r²SCAN+rVV10 single point with density of states (12 atoms, 100 k-points, 432-point k-mesh for the density of states, spin-polarised): 3.1 min on 16 vCPUs (Intel Xeon)."]}}